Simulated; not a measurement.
{"material": "amorphous SiO₂/largely crystalline HfO₂ with an oxide layer of 50% Li and 50% Sc", "family": "dipole layers between amorphous silica and largely crystalline hafnia", "design": {"dopant": "Sc", "codopant": "Li", "share": 50}, "added_cations_1e14_per_cm2": {"Li": 3.63, "Sc": 3.63}, "method": "Learned potentials made this structure. NEP89 quenched the two films, and PET-MAD relaxed them, and then, with every mass set to 25 u, melted the middle of the stack at 5000 K, held it at 3200 K for 4.5 ps, cooled it to 1400 K in 9 ps and then to 100 K, and relaxed it. r²SCAN at 500 eV (PAW, Γ point, dipole correction) then relaxed it for up to 12 steps, towards 0.12 eV/Å. Atoms tagged 0 stayed where the potentials put them, and those tagged 2 moved as one body. The undoped stacks' and crystalline oxides' values were calculated beforehand in the DFT code, with the same PAW files. A threshold shift is the vacuum step of a blank, which is the same stack with a layer of HfO₂, less this stack's.", "check_against_measurements": "This method missed its check: for six elements, differences between mean shifts were 0.32 V off, where 0.25 was allowed and predicting no change gives 0.44. That supports a large change's direction, and not its size. The other quantities are unchecked. No measured shift was compared for Li. Measured with Sc alone, in other stacks: −0.05 V for a whole film of its oxide, with fixed charge taken out (Adachi et al., ECS Transactions 11(4), 157, 2007).", "limits": "There is no silicon channel, gate metal or fixed charge, and the layer was put at the interface by hand. The potentials have no explicit long-range electrostatics. PET-MAD's energies favour large dipoles more than r²SCAN's do, so it probably exaggerates differences between layers. The slab's free faces can set its gap. The melt's height is fixed by an assumed volume for each oxide, which the added thickness mostly repeats.", "note": "This is one small glass. Its step scatters from glass to glass by 0.6 to 1.2 V, depending on the layer, so only the mean of many is a prediction. A state's shares are as the DFT code divides it among the atoms, and another division would give other shares.", "zero_of_the_shifts": "The blank only adds HfO₂ to HfO₂, which should shift nothing, yet its vacuum step lies 0.26 ± 0.05 V from that of the stack with no layer, for an unknown cause. So the zero of these shifts is unsure by about that much, and those from the blank were mostly more negative than the measured ones.", "threshold_shift_of_all_cells_V": {"mean": -0.654, "standard_error": 0.082, "cells": 128, "mean_from_the_stack_with_no_layer": -0.389}, "r2SCAN": {"vacuum_step_hafnia_less_silica_eV": -2.228, "slab_gap_eV": 3.099, "highest_filled_state_shares": {"O": 0.93, "Si": 0.05, "Hf": 0.0, "Sc": 0.0, "Li": 0.02}, "lowest_empty_state_shares": {"O": 0.39, "Si": 0.0, "Hf": 0.61, "Sc": 0.0, "Li": 0.0}, "threshold_shift_V": 0.806, "largest_force_left_eV_per_angstrom": 0.076, "dopants": {"Li": {"effective_coordination_number": 3.21, "oxygen_bond_angstrom": 1.945, "share_of_its_oxygens_on_Si": 0.69, "share_of_its_oxygens_on_Hf": 0.38}, "Sc": {"effective_coordination_number": 4.22, "oxygen_bond_angstrom": 2.05, "share_of_its_oxygens_on_Si": 0.62, "share_of_its_oxygens_on_Hf": 0.5}}, "Si_O_Si_bridges": 39, "oxygens_on_one_Si": 18, "O_O_bonds": 0}, "structure_from_the_learned_potentials": {"cell_angstrom": [10.5, 10.5, 28.0], "elements": "O O Si O O O O O O Si Si O Si Si Si O O O Si O O O Si O O O Si Si O O Si O O O Si O Si O O Si O O O O O Si O Si O Si Si O O Si Si Si O O O O O Si O O O O Si Si O O O O Hf Hf O Hf O O Hf O Hf O O Hf Hf O Hf O Hf O O O O O O Hf O O O O O Hf O Hf O O Hf Hf O O Hf O O O O O O O O O Hf O O O O Hf O O Hf Hf Hf O O Hf O Hf Hf O O O O O Hf O O O O Sc O O Li Sc Sc Sc Li O Li O O Li", "tags": "1000010001111101010001000001111010010001110111011001110010010001001010101112121211112221212222111111221111212121222121221211221211112222222211221111111111111111", "positions_angstrom": [[7.184, 6.338, 11.593], [2.27, 1.735, 8.357], [4.449, 5.534, 6.159], [8.019, 7.15, 5.167], [8.524, 3.012, 6.391], [0.699, 4.431, 10.478], [5.318, 6.712, 5.418], [0.569, 9.319, 8.607], [6.514, 10.289, 7.657], [2.973, 0.826, 9.541], [1.376, 9.579, 15.734], [6.096, 8.259, 9.766], [3.166, 5.045, 13.996], [0.563, 1.088, 11.611], [6.81, 8.898, 8.474], [6.462, 3.705, 12.235], [5.598, 1.404, 5.794], [8.339, 9.142, 9.126], [6.651, 0.181, 6.059], [6.735, 7.722, 7.365], [9.37, 0.597, 7.81], [6.948, 0.637, 11.251], [8.494, 4.187, 7.504], [1.124, 5.967, 8.282], [9.398, 8.479, 6.858], [2.342, 7.92, 7.136], [1.857, 1.486, 6.769], [9.846, 3.596, 10.143], [4.301, 1.427, 10.185], [3.192, 6.393, 14.893], [7.646, 4.801, 12.101], [7.057, 4.287, 8.204], [3.307, 4.867, 12.332], [2.818, 5.676, 6.065], [5.484, 4.293, 8.549], [8.582, 5.49, 17.01], [4.62, 2.615, 6.292], [8.17, 0.663, 5.622], [8.886, 5.684, 7.088], [6.099, 7.498, 11.224], [1.346, 0.203, 17.045], [8.453, 4.82, 13.518], [1.88, 10.378, 6.537], [4.673, 6.773, 11.326], [10.071, 2.086, 10.682], [1.327, 5.879, 9.889], [4.791, 5.529, 7.755], [4.036, 5.367, 10.949], [6.049, 8.702, 12.283], [1.972, 9.331, 7.771], [1.638, 6.504, 6.816], [8.608, 4.304, 10.873], [6.516, 3.231, 15.794], [5.478, 4.48, 15.602], [9.27, 1.555, 6.487], [6.573, 7.714, 5.745], [0.862, 7.085, 10.739], [0.367, 1.914, 6.21], [4.869, 4.063, 5.56], [7.863, 9.977, 13.438], [4.868, 2.918, 7.893], [9.285, 6.987, 6.205], [3.149, 9.836, 8.763], [5.11, 4.362, 10.142], [9.59, 3.572, 8.532], [6.321, 9.27, 5.272], [6.559, 10.217, 12.532], [9.541, 9.507, 8.114], [1.905, 0.726, 10.753], [3.066, 2.214, 5.972], [2.906, 5.515, 9.866], [0.346, 6.641, 5.814], [4.68, 4.301, 18.796], [8.585, 4.477, 18.751], [8.618, 0.303, 17.13], [3.131, 0.666, 21.296], [6.642, 0.356, 19.021], [8.381, 9.758, 20.817], [4.867, 9.238, 18.621], [6.63, 7.353, 22.83], [10.058, 1.822, 17.545], [3.01, 3.145, 19.046], [10.175, 5.677, 19.221], [6.618, 1.442, 17.228], [10.13, 5.914, 21.307], [3.127, 4.54, 22.781], [8.384, 3.249, 22.404], [6.792, 8.26, 18.799], [4.882, 8.501, 22.401], [6.61, 5.382, 18.932], [1.382, 7.03, 21.015], [4.879, 1.784, 21.01], [4.881, 7.032, 21.012], [3.129, 9.79, 22.764], [5.303, 0.616, 13.135], [8.444, 9.475, 18.726], [2.681, 9.754, 14.836], [9.796, 2.654, 15.624], [4.588, 0.065, 17.127], [10.166, 0.424, 19.173], [10.129, 7.352, 22.83], [3.131, 5.913, 21.307], [1.505, 8.229, 16.655], [1.387, 4.364, 18.678], [10.099, 8.387, 18.624], [1.451, 5.605, 17.149], [6.63, 5.916, 21.304], [3.149, 1.652, 17.613], [10.135, 2.099, 22.824], [3.02, 0.338, 19.184], [8.381, 8.504, 22.402], [8.029, 8.251, 16.437], [8.386, 4.508, 20.824], [1.385, 1.784, 21.005], [1.376, 9.756, 20.817], [8.108, 2.728, 17.822], [6.633, 9.796, 22.773], [3.051, 8.296, 18.671], [4.886, 9.757, 20.818], [10.136, 4.542, 22.782], [1.35, 9.398, 18.72], [3.131, 2.096, 22.83], [3.198, 5.679, 19.099], [10.413, 9.78, 15.094], [4.876, 4.506, 20.825], [4.88, 3.249, 22.406], [4.526, 4.968, 16.882], [6.631, 4.543, 22.775], [3.022, 6.783, 16.9], [6.836, 6.845, 17.169], [8.396, 9.822, 15.287], [5.065, 2.513, 17.922], [8.379, 7.033, 21.013], [10.133, 0.665, 21.297], [6.631, 2.102, 22.826], [1.381, 8.5, 22.402], [6.631, 0.667, 21.299], [3.133, 7.35, 22.833], [10.13, 9.794, 22.772], [8.382, 1.784, 21.011], [1.763, 4.268, 14.204], [10.207, 3.202, 18.979], [1.384, 3.248, 22.403], [1.381, 4.504, 20.822], [4.971, 7.676, 17.141], [6.491, 5.743, 15.463], [4.471, 4.158, 14.409], [5.572, 2.076, 11.535], [1.402, 2.755, 17.178], [10.213, 10.264, 11.712], [1.413, 3.858, 12.277], [1.294, 2.52, 14.857], [4.381, 0.304, 14.966], [8.356, 4.178, 15.332], [10.366, 6.768, 17.538], [0.999, 1.958, 12.93], [0.566, 8.777, 11.056], [6.576, 0.33, 15.587], [3.236, 1.817, 15.54], [8.717, 0.336, 10.768]]}, "structure_after_r2SCAN": {"cell_angstrom": [10.5, 10.5, 28.0], "elements": "O O Si O O O O O O Si Si O Si Si Si O O O Si O O O Si O O O Si Si O O Si O O O Si O Si O O Si O O O O O Si O Si O Si Si O O Si Si Si O O O O O Si O O O O Si Si O O O O Hf Hf O Hf O O Hf O Hf O O Hf Hf O Hf O Hf O O O O O O Hf O O O O O Hf O Hf O O Hf Hf O O Hf O O O O O O O O O Hf O O O O Hf O O Hf Hf Hf O O Hf O Hf Hf O O O O O Hf O O O O Sc O O Li Sc Sc Sc Li O Li O O Li", "tags": "1000010001111101010001000001111010010001110111011001110010010001001010101112121211112221212222111111221111212121222121221211221211112222222211221111111111111111", "positions_angstrom": [[7.258, 6.38, 11.583], [2.27, 1.735, 8.357], [4.449, 5.534, 6.159], [8.019, 7.15, 5.167], [8.524, 3.012, 6.391], [0.8, 4.388, 10.426], [5.318, 6.712, 5.418], [0.569, 9.319, 8.607], [6.514, 10.289, 7.657], [2.988, 0.823, 9.526], [1.48, 9.429, 15.55], [6.087, 8.247, 9.759], [3.226, 4.97, 13.904], [0.587, 1.07, 11.566], [6.81, 8.898, 8.474], [6.588, 3.724, 12.193], [5.598, 1.404, 5.794], [8.338, 9.139, 9.124], [6.651, 0.181, 6.059], [6.735, 7.722, 7.365], [9.37, 0.597, 7.81], [6.984, 0.664, 11.113], [8.494, 4.187, 7.504], [1.124, 5.967, 8.282], [9.398, 8.479, 6.858], [2.342, 7.92, 7.136], [1.857, 1.486, 6.769], [9.909, 3.605, 10.115], [4.308, 1.44, 10.178], [3.314, 6.318, 14.782], [7.744, 4.842, 12.041], [7.057, 4.287, 8.204], [3.295, 4.821, 12.247], [2.818, 5.676, 6.065], [5.484, 4.293, 8.549], [8.68, 5.346, 16.84], [4.62, 2.615, 6.292], [8.17, 0.663, 5.622], [8.886, 5.684, 7.088], [6.136, 7.507, 11.222], [1.451, 0.058, 16.851], [8.622, 4.84, 13.416], [1.88, 10.378, 6.537], [4.739, 6.741, 11.4], [10.093, 2.097, 10.672], [1.357, 5.882, 9.88], [4.791, 5.529, 7.755], [4.06, 5.388, 10.921], [6.075, 8.74, 12.255], [1.972, 9.331, 7.771], [1.638, 6.504, 6.816], [8.694, 4.38, 10.806], [6.61, 3.097, 15.616], [5.575, 4.348, 15.414], [9.27, 1.555, 6.487], [6.573, 7.714, 5.745], [0.828, 7.028, 10.776], [0.367, 1.914, 6.21], [4.869, 4.063, 5.56], [7.976, 10.005, 13.263], [4.868, 2.918, 7.893], [9.285, 6.987, 6.205], [3.149, 9.836, 8.763], [5.117, 4.353, 10.142], [9.59, 3.572, 8.532], [6.321, 9.27, 5.272], [6.64, 10.251, 12.408], [9.541, 9.507, 8.114], [1.926, 0.705, 10.73], [3.066, 2.214, 5.972], [2.961, 5.642, 9.831], [0.346, 6.641, 5.814], [4.804, 4.138, 18.61], [8.695, 4.321, 18.569], [8.729, 0.157, 16.93], [3.252, 0.481, 21.105], [6.756, 0.184, 18.83], [8.502, 9.573, 20.626], [4.99, 9.084, 18.431], [6.75, 7.168, 22.64], [10.155, 1.674, 17.374], [3.133, 2.993, 18.866], [10.29, 5.512, 19.034], [6.731, 1.299, 17.038], [10.251, 5.729, 21.116], [3.248, 4.355, 22.59], [8.505, 3.064, 22.213], [6.918, 8.091, 18.628], [5.003, 8.316, 22.21], [6.727, 5.228, 18.769], [1.503, 6.845, 20.824], [5.0, 1.6, 20.82], [5.002, 6.847, 20.822], [3.25, 9.605, 22.573], [5.411, 0.67, 13.035], [8.556, 9.311, 18.52], [2.779, 9.61, 14.652], [9.886, 2.535, 15.49], [4.69, -0.084, 16.945], [10.281, 0.257, 18.983], [10.25, 7.167, 22.639], [3.252, 5.728, 21.116], [1.621, 8.096, 16.496], [1.5, 4.197, 18.495], [10.206, 8.226, 18.436], [1.571, 5.457, 16.989], [6.751, 5.731, 21.113], [3.27, 1.498, 17.447], [10.256, 1.914, 22.633], [3.131, 0.173, 19.0], [8.502, 8.319, 22.211], [8.12, 8.111, 16.254], [8.507, 4.323, 20.633], [1.506, 1.599, 20.814], [1.497, 9.57, 20.626], [8.205, 2.57, 17.671], [6.754, 9.611, 22.582], [3.166, 8.142, 18.506], [5.007, 9.572, 20.627], [10.256, 4.357, 22.591], [1.457, 9.239, 18.518], [3.252, 1.911, 22.64], [3.323, 5.519, 18.921], [10.512, 9.616, 14.92], [4.997, 4.321, 20.634], [5.001, 3.064, 22.215], [4.649, 4.825, 16.716], [6.752, 4.358, 22.584], [3.135, 6.654, 16.787], [6.944, 6.694, 16.99], [8.5, 9.679, 15.095], [5.187, 2.352, 17.762], [8.5, 6.848, 20.822], [10.254, 0.48, 21.106], [6.752, 1.917, 22.636], [1.502, 8.314, 22.211], [6.752, 0.482, 21.108], [3.254, 7.165, 22.642], [10.251, 9.609, 22.581], [8.503, 1.599, 20.82], [1.829, 4.211, 14.167], [10.312, 3.046, 18.808], [1.504, 3.063, 22.212], [1.502, 4.319, 20.631], [5.088, 7.542, 16.976], [6.583, 5.61, 15.275], [4.53, 4.046, 14.25], [5.63, 2.123, 11.458], [1.508, 2.597, 17.023], [10.211, 10.268, 11.672], [1.431, 3.842, 12.24], [1.408, 2.43, 14.767], [4.464, 0.166, 14.795], [8.465, 4.064, 15.161], [10.463, 6.59, 17.327], [1.054, 1.932, 12.872], [0.475, 8.697, 11.154], [6.672, 0.161, 15.429], [3.347, 1.687, 15.387], [8.771, 0.4, 10.668]]}, "run_times": ["melt and quench of 2 cells with the learned potential PET-MAD, 64 runs (160 atoms): 2,253 to 5,041 s each on 4 vCPUs (AMD EPYC, Intel Xeon).", "r²SCAN relaxation, 128 runs (160 atoms): 98 to 742 s each on 16 vCPUs (AMD EPYC, Intel Xeon).", "HSE06 single point, 4 runs (160 atoms): 437 to 565 s each on 16 vCPUs (AMD EPYC)."]}